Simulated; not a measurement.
{"series": "Substitutes for In, and its vacancy, at the 90° Shockley partial (P core; double period) in InP", "what_changes": "the defect", "about": "These values are gathered from the members' own records, and the series may have further members that aren't given here. A pair of members is compared in the methods that have both. The methods disagree on it if two put it in opposite orders, each by more than any stated margin, and it's otherwise too close to tell if one is within that margin. Signs are counted likewise. A percentage is null where the mean size is within the margin. Agreement between methods doesn't show that they're right.", "quantities": [{"quantity": "the binding energy at the best place found, with the Fermi level at mid-gap unless a note says otherwise, in eV (positive for attraction)", "methods_and_checks": ["Plane-wave PAW DFT, on periodic arrays of dislocations 1 to 4 nm apart. r²SCAN relaxed the structures, and the other methods are single points. This kind of calculation missed its small check against measurements. In Si, r²SCAN binds neutral O 44% and neutral B 90% more strongly than measured, and neutral Au 53% more weakly, though measurements average over sites. A weaker check of sites, mostly against images of nitride alloys, passed with 9 of 10: in eight cases in GaN, AlN and diamond (four from one experiment) r²SCAN puts the solute on the observed side of the core, as its size alone would, and in GaN it picks the dislocation that gathers more Al, but not the one that gathers more Mg. Binding energies in other hosts, and the charge levels, are unchecked."], "members": [{"member": "vacancy", "note": "Its charge is −1 at the core and +1 in the perfect crystal. Its record lists doubts.", "r²SCAN": 1.56, "HSE06": 1.36, "dielectric-dependent r²SCAN hybrid": 1.59}, {"member": "Be", "note": "Its charge is −1 at the core and −1 in the perfect crystal. Its record lists doubts."}, {"member": "B", "r²SCAN": 0.58, "dielectric-dependent r²SCAN hybrid": 0.6}, {"member": "C", "note": "Its charge is +1 at the core and +1 in the perfect crystal. The guest has left its site and is bonded to In, as when it changes places with a neighbour, both at the core and in the perfect crystal. Its record lists doubts.", "r²SCAN": 0.95, "HSE06": 1.01, "dielectric-dependent r²SCAN hybrid": 1.0}, {"member": "Mg", "note": "Its charge is −1 at the core and −1 in the perfect crystal. Its record lists doubts.", "dielectric-dependent r²SCAN hybrid": 0.6}, {"member": "Al", "r²SCAN": 0.19, "HSE06": 0.2, "dielectric-dependent r²SCAN hybrid": 0.19}, {"member": "Si", "note": "Its charge is +1 at the core and +1 in the perfect crystal. Its record lists doubts.", "r²SCAN": 0.27, "HSE06": 0.27, "dielectric-dependent r²SCAN hybrid": 0.27}, {"member": "P", "note": "Its charge is 0 at the core and +2 in the perfect crystal.", "r²SCAN": 0.97, "HSE06": 0.82, "dielectric-dependent r²SCAN hybrid": 0.96}, {"member": "Ti", "r²SCAN": 0.22, "HSE06": 0.2, "dielectric-dependent r²SCAN hybrid": 0.2}, {"member": "Cr", "note": "Its charge is −1 at the core and 0 in the perfect crystal. Its record lists doubts."}, {"member": "Mn", "note": "Its charge is −1 at the core and −1 in the perfect crystal. Its record lists doubts."}, {"member": "Fe", "note": "Its charge is −1 at the core and −1 in the perfect crystal. Its record lists doubts."}, {"member": "Ni", "note": "Its charge is −1 at the core and −1 in the perfect crystal. Its record lists doubts.", "r²SCAN": 0.73, "HSE06": 0.71, "dielectric-dependent r²SCAN hybrid": 0.71}, {"member": "Cu", "note": "Its charge is −2 at the core and −2 in the perfect crystal. Its record lists doubts."}, {"member": "Ga", "r²SCAN": 0.19, "HSE06": 0.19, "dielectric-dependent r²SCAN hybrid": 0.19}, {"member": "Ge", "note": "Its charge is +1 at the core and +1 in the perfect crystal. Its record lists doubts.", "r²SCAN": 0.18, "HSE06": 0.18, "dielectric-dependent r²SCAN hybrid": 0.18}, {"member": "As", "note": "Its charge is 0 at the core and +1 in the perfect crystal.", "r²SCAN": 1.04, "HSE06": 0.99, "dielectric-dependent r²SCAN hybrid": 1.05}, {"member": "Cd", "note": "Its charge is −1 at the core and −1 in the perfect crystal. Its record lists doubts."}, {"member": "Sn", "note": "Its charge is +1 at the core and +1 in the perfect crystal. Its record lists doubts.", "r²SCAN": -0.01, "HSE06": -0.01, "dielectric-dependent r²SCAN hybrid": -0.02}, {"member": "Au", "note": "Its charge is −1 at the core and −1 in the perfect crystal. Its record lists doubts.", "r²SCAN": 1.04, "HSE06": 1.1, "dielectric-dependent r²SCAN hybrid": 1.1}]}]}